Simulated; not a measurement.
{"formula": "Sc2ZnSn", "space_group": "P4/mmm", "property": "orbital make-up of the electronic states", "method": {"name": "r²SCAN, with Löwdin's projections of the states", "program": "our DFT code", "known_error": "In our tests on 61 crystals, our DFT code and VASP agreed within 0.05 eV on a centre and 1 point on a share nine times in ten, but another choice of orbitals often changes a share by 10 to 60% of itself, and typically moves a centre by 0.1 eV, or by 0.3 for an early metal's d and 0.7 for a metal's p."}, "notes": ["Our DFT code projects the states on free atoms' orbitals, made orthogonal by Löwdin's method, and our own script averages over energy, so counts and shares are approximate.", "A shell's centre is the mean energy of the middle 80% of its filled states, over all its element's atoms, and its marks are the means around their 10% and 90% points. Its count includes its share of the bonds, so a formally empty shell has one too.", "In our tests against measurement (in arXiv:1505.05245 and arXiv:2007.11150), r²SCAN put the d states of Zn and Cd 1.6 to 3.2 eV too high.", "Energies are from the Fermi level, and states are counted down to −17 eV. A shell may have gaps between its marks, so its centre is a mean and needn't be a level. Weight in a distant band can pull a mark far out, and the centre too.", "Densities of states are of both spins, and are converged to about 5%, except beside narrow peaks and in dips. Those at the Fermi level are averaged over about 0.1 eV, so beside a steep edge they take in its tail.", "The rest of the states lies in shells that aren't named, such as most elements' outer s, or in no orbital, as between the atoms. Most metals' empty p shells aren't projected on, so their neighbours' counts and shares take in part of that weight.", "The d shell of Sc is wide enough to take in part of the neighbours' states, so its weight in the filled states and at the Fermi level can be too high.", "These states are calculated without spin–orbit coupling, which would split Sn 5p.", "The remaining notes are on the crystal's structure and ground state.", "r²SCAN can give a metal moments that are too large, or that the real one lacks, and can choose the wrong order."], "caution": "The crystal's structure or ground state is in some doubt; see the notes after the results.", "values": {"filled_shells": {"Sc 3d": {"electrons_per_atom": 2.0, "centre_eV": -1.64, "lower_mark_eV": -5.1, "upper_mark_eV": -0.2}, "Zn 3d": {"electrons_per_atom": 10.0, "centre_eV": -7.34, "lower_mark_eV": -7.4, "upper_mark_eV": -7.2}, "Sn 5s": {"electrons_per_atom": 1.5, "centre_eV": -8.02, "lower_mark_eV": -9.1, "upper_mark_eV": -4.5}, "Sn 5p": {"electrons_per_atom": 3.5, "centre_eV": -2.86, "lower_mark_eV": -5.4, "upper_mark_eV": -1.1}}, "states_at_the_fermi_level_per_eV_per_atom": 0.57, "mean_states_per_eV_per_atom_in_ranges_from_the_fermi_level": {"−1.5 to 0 eV": 0.55, "−0.3 to 0 eV": 0.58, "0 to 0.3 eV": 0.55, "0 to 1.5 eV": 0.73}, "shares_at_the_fermi_level_percent": {"Sc 3d": 78, "Sn 5p": 7, "Sn 5s": 1, "the rest": 14}, "states_at_the_fermi_level_per_eV_per_atom_of_its_element": {"Sc 3d": 0.89, "Zn 3d": 0.007, "Sn 5s": 0.012, "Sn 5p": 0.17}}, "structure": {"cell": {"a": 4.434, "c": 4.152}, "sites": [["Sc", "2e", 0, 0.5, 0.5], ["Zn", "1a", 0, 0, 0], ["Sn", "1c", 0.5, 0.5, 0]], "relaxed_in": "r²SCAN", "starting_structure": "a calculated one from the Alexandria database"}, "ground_state": {"method": "r²SCAN", "program": "our DFT code", "energy_above_hull_meV_per_atom": 99, "magnetic_order": "antiferromagnetic", "kind_of_order_is_decided_in_this_method": false}, "notes_on_the_results": {"notes": ["Within 1.5 eV of the Fermi level the density of states, per eV and atom and averaged over about 0.1 eV, is highest (0.97) at +0.95 eV. Within 1.5 eV of the Fermi level it is lowest (0.45) at −0.85 eV.", "The remaining notes are on the crystal's structure and ground state.", "The magnetic order is undecided, since the lowest states are too close to rank with confidence."]}, "run_times": {"this_property": ["Our DFT code, r²SCAN single point with density of states (8 atoms, 320 k-points, 1,800-point k-mesh for the density of states, spin-polarised): 37 s on 16 vCPUs (Intel Xeon)."]}}